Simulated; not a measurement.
{"formula": "CaZnOSe", "space_group": "P6_3mc", "property": "Bader charges", "method": {"name": "r²SCAN, with Bader's analysis of the density", "program": "our DFT code", "known_error": "In our tests on over 100 crystals, our DFT code's and VASP's mean charges of an element differed by 0.01 e in the median, and by about 0.3 e at most, in perchlorates, where our DFT code's match a calculation with all the electrons."}, "notes": ["A Bader charge is not an oxidation state: in a salt it's usually smaller, and in an alloy it also counts how the atoms share the space.", "Our own script averages the atoms' charges, and gives any maximum of the density on a bond between two like atoms of a non-metal or metalloid to those atoms.", "The remaining notes are on the crystal's structure and ground state.", "The gap in r²SCAN is typically 20 to 30% too narrow, by our tests."], "values": {"mean_charges_e": {"Ca": 1.57, "Zn": 0.92, "O": -1.42, "Se": -1.07}, "mean_basin_volumes_Å3": {"Ca": 13.3, "Zn": 13.2, "O": 17.8, "Se": 30.5}}, "structure": {"cell": {"a": 3.862, "c": 11.58}, "sites": [["Ca", "2b", "1/3", "2/3", 0], ["Zn", "2a", 0, 0, 0.2161], ["O", "2a", 0, 0, 0.0522], ["Se", "2b", "1/3", "2/3", 0.3035]], "relaxed_in": "r²SCAN", "starting_structure": "a calculated one, made by putting other elements into a structure from the Materials Project or the Crystallography Open Database and relaxing it with the learned potential PET-OMat"}, "ground_state": {"method": "r²SCAN", "program": "our DFT code", "energy_above_hull_meV_per_atom": 24, "magnetic_order": "none"}, "run_times": {"this_property": ["Our DFT code, r²SCAN single point with Bader charges (8 atoms, 400 k-points): 20 s on 4 vCPUs (AMD EPYC)."]}}